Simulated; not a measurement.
{"formula": "Na2BaMg(PO4)2", "space_group": "P-3", "property": "surface energy and band edges", "of": {"face": "(0 0 0 1)", "termination": "half a plane of Ba, with O at 0.17 Å beneath it as cut"}, "method": {"name": "r²SCAN on a slab, with HSE06 for the band edges that are marked so", "program": "dft", "known_error": "In our tests on ten faces, ionisation energies were on average 0.4 eV off in HSE06 and 0.8 in r²SCAN, and up to 1.1 and 1.7 too low (MgO), and seven faces' affinities 0.3 and 0.4 eV off on average, and up to 0.9 and 1.2; the surface energy is untested."}, "notes": ["The band edges are the crystal's own, and leave out the face's states in the gap.", "The cut leaves half of one plane on each side, and a face that ends in a whole plane can have very different values.", "The cut breaks 24.7 Ba–O (2.79 to 3.06 Å) and 8.2 Na–O (2.40 Å) bonds per nm², for the two new faces together.", "The slab is bare and stoichiometric. A learned potential (PET-OMat) chose its cut and starting positions, from which r²SCAN relaxed it, with its middle held. A reconstruction may have been missed.", "The remaining notes are on the crystal's structure and ground state.", "The gap in r²SCAN is typically 20 to 30% too narrow, by our tests."], "caution": "Some of these results are doubtful; see the notes after them.", "values": {"surface_energy_J_per_m2": 0.77, "ionisation_energy_eV": 5.52, "electron_affinity_eV": -0.54, "ionisation_energy_hse06_eV": 6.32, "electron_affinity_hse06_eV": -0.77, "filled_surface_states_above_valence_top_eV": 0.16, "tensile_surface_stress_averaged_over_directions_N_per_m": 1.0, "outer_atoms_move_out_from_slab_middle_A": {"Ba": -0.15}}, "structure": {"cell": {"a": 5.299, "c": 6.966}, "sites": [["Na", "2d", "1/3", "2/3", 0.3203], ["Ba", "1a", 0, 0, 0], ["Mg", "1b", 0, 0, 0.5], ["P", "2d", "1/3", "2/3", 0.7563], ["O", "2d", "1/3", "2/3", 0.9754], ["O", "6g", 0.1282, 0.3565, 0.678]], "relaxed_in": "r²SCAN", "starting_structure": "a measured one from the Crystallography Open Database", "slab": {"atoms": 84, "thickness_A": 20.9, "surface_cell": {"a": 5.3, "b": 9.18, "gamma": 90.0}}}, "ground_state": {"method": "r²SCAN", "program": "dft", "energy_above_hull_meV_per_atom": 0, "magnetic_order": "none"}, "notes_on_the_results": {"notes": ["The slab's lowest empty level lies 1.1 eV below the crystal's conduction band. It isn't counted as a state of the face, since it is bound by under 0.7 eV, if at all, and so probably spreads into the vacuum.", "The gap is wider than any in our tests, so the band edges may be off by more than in those."]}, "run_times": {"this_property": ["The learned potential PET-OMat, first guess at the structure, which DFT may not use (14 atoms): 11 s on 4 vCPUs (AMD EPYC).", "The learned potential PET-OMat, screening and relaxations of candidate slabs, 3 runs (at most 128 atoms): from 2.6 min (1 face) to 13 min (13 faces) on 16 vCPUs (AMD EPYC), summing to 19 min.", "r²SCAN relaxation in a fixed cell, 8 runs (cell with vacuum): from 28 s (56 atoms, 8 k-points, 6 steps) to 1.7 min (140 atoms, 6 k-points, 8 steps) on 16 vCPUs, summing to 6.7 min.", "r²SCAN single point, 14 runs: from 5 s (28 atoms, 36 k-points) to 50 s (140 atoms, 6 k-points, cell with vacuum) on 16 vCPUs (AMD EPYC), summing to 5.1 min.", "r²SCAN single point, 2 runs (14 atoms, 72 k-points): 10 to 11 s each on 4 vCPUs (AMD EPYC).", "r²SCAN single point with band energies, 4 runs (cell with vacuum): from 59 s (70 atoms, 12 k-points, bands at 29 k-points) to 2.0 min (140 atoms, 6 k-points, bands at 17 k-points) on 16 vCPUs (AMD EPYC), summing to 5.5 min.", "r²SCAN single point with band energies, 2 runs (14 atoms, bands at 1 k-point): 7 s (36 k-points) and 7 s (48 k-points) on 4 vCPUs (AMD EPYC).", "HSE06 single point with band energies (14 atoms, 36 k-points, bands at 3 k-points): 14 s on 16 vCPUs (AMD EPYC).", "HSE06 single point, 4 runs (cell with vacuum): from 34 s (42 atoms, 6 k-points) to 1.7 min (56 atoms, 6 k-points) on 16 vCPUs (AMD EPYC), summing to 4.8 min.", "Together these used 11 vCPU-hours.", "These runs were for 4 cuts of its faces together."]}}